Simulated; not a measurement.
{"formula": "In2WO4", "space_group": "P-3m1", "property": "core-level binding energy in X-ray photoemission", "of": {"line": "In 3d5/2"}, "method": {"name": "HSE06 without the valence electrons' spin–orbit coupling, with a core electron taken out of one atom in a supercell of 56 atoms, and the valence electrons relaxed (ΔSCF)", "program": "dft", "known_error": "In our tests without moments, this calculation in HSE06 put 15 measured lines of elements past Ti too low by 0.4 to 2.8 eV, so only differences between one element's crystals should be set against measurements."}, "notes": ["The hole leaves the supercell charged. The DFT code adds 0.40 eV for its periodic images, with the electrons' permittivity of 4.6 to 5.2 that it gives in r²SCAN.", "Counted from the valence band's top, an energy tells as much of that top as of the atom's charge, and a spectrum that is counted from the Fermi level would lie higher.", "The sites of In are numbered as the structure lists them, and a value without a site is the mean over its atoms.", "The energies are the calculation's own, with no measured line to set their scale. In the supercell, the DFT code's search for a lower state of the electrons was off. Satellites, vibrations and surfaces are left out.", "The remaining notes are on the crystal's structure and ground state.", "In our tests on oxides, the gap in r²SCAN with a U missed measured ones by 0.5 eV on average, and was about as often too wide as too narrow."], "caution": "The crystal's structure or ground state is in some doubt; see the notes after the results.", "values": {"binding_energy_from_the_valence_band_top_eV": 441.61, "binding_energy_from_the_valence_band_top_by_site_eV": {"In1": 441.45, "In2": 441.33, "In3": 441.83}, "counted_from": "the valence band's top"}, "structure": {"cell": {"a": 6.162, "c": 8.229}, "sites": [["In", "1a", 0, 0, 0], ["In", "1b", 0, 0, 0.5], ["In", "2d", "1/3", "2/3", 0.1839], ["W", "2d", "1/3", "2/3", 0.6731], ["O", "2d", "1/3", "2/3", 0.454], ["O", "6i", 0.1766, 0.8234, 0.7461]], "relaxed_in": "r²SCAN+U (U = 3 eV on W)", "starting_structure": "a guess, made by putting other elements into another crystal's structure, and relaxing or resizing it with learned potentials"}, "ground_state": {"method": "r²SCAN+U", "program": "dft", "energy_above_hull_meV_per_atom": 228, "magnetic_order": "none"}, "notes_on_the_results": {"notes": ["The same calculation in plain r²SCAN gives a mean of 444.23 eV. Part of that difference is the core's own, and alike in all of the element's crystals.", "The remaining notes are on the crystal's structure and ground state.", "The lowest calculated mixture of competing phases rests on the fitted energy of W, with which that metal's compounds are usually off by 0.1 eV for each of its atoms, and seldom by over 0.3. Alloys and other metal-rich compounds of W are left out in r²SCAN+U, and one of them might lower the mixture."]}, "run_times": {"this_property": ["HSE06 single point (14 atoms, 16 k-points): 15 s on 16 vCPUs (AMD EPYC).", "r²SCAN DFPT permittivity and Born charges with their ground state (14 atoms, 100 k-points, further k-points of its own for the field's response): 14 s on 16 vCPUs (AMD EPYC).", "pydefect, image-charge correction: 1 s on 4 vCPUs (Intel Xeon).", "HSE06 ΔSCF core-level binding energy from a ground state and a spin-polarised core-hole run, 3 runs (56 atoms, 4 k-points): 10 to 18 min each on 32 vCPUs (Intel Xeon), summing to 40 min.", "r²SCAN+U single point (14 atoms, 16 k-points): 9 s on 4 vCPUs (Intel Xeon).", "r²SCAN single point (14 atoms, 16 k-points): 9 s on 4 vCPUs (Intel Xeon).", "r²SCAN ΔSCF core-level binding energy from a ground state and a spin-polarised core-hole run, 3 runs (56 atoms, 4 k-points): 36 to 60 s each on 16 vCPUs, summing to 2.4 min.", "Together these used 22 vCPU-hours."]}}